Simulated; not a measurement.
{"formula": "PdZrF6", "space_group": "R-3", "property": "dielectric response", "method": {"name": "r²SCAN finite displacements for the vibrations and the Born charges, by forces and Berry phases, and HSE06 perturbation theory for the electronic permittivity, at 0 K, in its magnetic order and averaged over that order's domains", "program": "dft", "known_error": "In our tests of this method on magnetic insulators in which HSE06 gave a value, most of them with a U, the electronic permittivity was typically 5% from the measured one (12 crystals, whose mean errors reached 10%), and the static one typically 7% (15, many measured at room temperature, whose mean errors reached 21%), but no tested crystal had a moment on a 4d or 5d metal."}, "notes": ["Perturbation theory here doesn't take r²SCAN with spin, so the electronic permittivity is HSE06's, on the same structure.", "The indices and the reflectance, at normal incidence, hold well below the gap and above the vibrations, and the polarisability is by Clausius and Mossotti's relation. A single permittivity is a mean over directions, and the single index and the reflectance follow from the mean electronic permittivity. The principal indices are listed lowest first, and the birefringence is their spread.", "Tensors have x along a and y in the plane of a and b, and a Born tensor is that of the atom at its site's listed position, with a row for each direction of the field.", "The listed frequencies are harmonic, at Γ and transverse, with each degenerate set given once. Stability away from Γ wasn't calculated.", "The remaining notes are on the crystal's structure and ground state.", "r²SCAN can choose the wrong magnetic order, or give one to a crystal that really has none."], "caution": "The crystal's structure or ground state is in some doubt; see the notes after the results.", "structure": {"cell": {"a": 5.379, "c": 14.744}, "sites": [["Pd", "3a", 0, 0, 0], ["Zr", "3b", 0, 0, 0.5], ["F", "18f", 0.0121, 0.3808, 0.2461]], "relaxed_in": "r²SCAN", "starting_structure": "a calculated one from the Materials Project"}, "values": {"static_permittivity": 6.21, "electronic_permittivity": 2.39, "ionic_permittivity": 3.82, "refractive_index": 1.55, "principal_refractive_indices": [1.536, 1.536, 1.566], "birefringence": 0.03, "reflectance_below_the_gap": 0.046, "electronic_polarisability_Å3_per_formula_unit": 9.31, "static_permittivity_tensor": [[6.0, 0, 0], [0, 6.0, 0], [0, 0, 6.62]], "electronic_permittivity_tensor": [[2.36, 0, 0], [0, 2.36, 0], [0, 0, 2.45]], "born_charges_e": [{"site": "Pd", "mean": 2.48, "tensor": [[2.38, -0.26, 0], [0.26, 2.38, 0], [0, 0, 2.68]]}, {"site": "Zr", "mean": 5.13, "tensor": [[5.03, 0.61, 0], [-0.61, 5.03, 0], [0, 0, 5.33]]}, {"site": "F", "mean": -1.27, "tensor": [[-1.4, -0.6, 0.79], [-0.48, -1.08, 0.54], [0.76, 0.59, -1.33]]}], "infrared_active_frequencies_cm-1": [131, 147, 159, 179, 280, 282, 468, 472], "permittivity_that_each_adds": [0.25, 0.07, 0.72, 0.67, 0.41, 0.03, 1.05, 0.62], "other_optical_frequencies_cm-1": [102, 190, 230, 252, 477, 618], "highest_polar_longitudinal_frequency_cm-1": 639}, "ground_state": {"method": "r²SCAN", "program": "dft", "energy_above_hull_meV_per_atom": 40, "magnetic_order": "antiferromagnetic"}, "notes_on_the_results": {"notes": ["Of the 3.82 that the ions add to the mean permittivity, 1.05 comes from the vibration at 468 cm⁻¹ (kinetic energy 80% F and 19% Zr), 0.72 from that at 159 cm⁻¹ (41% F, 30% Pd and 29% Zr) and 0.67 from that at 179 cm⁻¹ (78% F and 18% Zr). The lowest vibration that adds 0.1 or more is at 131 cm⁻¹ (94% F), and adds 0.25. The polar vibrations' mean frequency, weighted by what each adds and taken over inverse squares, is 218 cm⁻¹.", "The lowest optical vibration's kinetic energy is 100% F, and the highest one's 100% F.", "The structure's symmetry forbids piezoelectricity.", "For comparison, the crystal was relaxed again and calculated wholly in PBEsol, with a U of 3.5 eV on Pd. Its volume there is 10.1% larger. That gives a mean electronic permittivity of 2.60 and a static one of 6.01, with the lowest vibration at 58 cm⁻¹. That relaxation, and any run in PBEsol with phonons or Berry phases, count in this record's times, but not in its values.", "The remaining notes are on the crystal's structure and ground state.", "Without a U, the gap in r²SCAN of a compound with moments on an open d shell can be several times too narrow."]}, "run_times": {"this_property": ["r²SCAN finite-difference Γ-point phonons with their ground state (16 atoms, 75 k-points, spin-polarised): 14 min on 16 vCPUs (AMD EPYC).", "r²SCAN single point with Berry-phase polarisation, 25 runs (16 atoms, 120 k-points, spin-polarised): 53 s to 1.7 min each on 16 vCPUs (AMD EPYC), summing to 32 min.", "HSE06 single point (16 atoms, 18 k-points, spin-polarised): 29 s on 16 vCPUs (AMD EPYC).", "HSE06 DFPT permittivity and Born charges with their ground state (16 atoms, 18 k-points, spin-polarised): 7.0 min on 32 vCPUs (AMD EPYC).", "PBEsol+U single point (16 atoms, 48 k-points, spin-polarised): 16 s on 4 vCPUs (AMD EPYC).", "PBEsol+U single point (16 atoms, 168 k-points, spin-polarised): 18 s on 16 vCPUs (AMD EPYC).", "PBEsol+U relaxation (16 atoms, 48 k-points, spin-polarised, 8 steps): 18 s on 16 vCPUs (AMD EPYC).", "PBEsol+U single point with band energies, 2 runs (16 atoms, 168 k-points, spin-polarised): 24 s (bands at 146 k-points) and 28 s (bands at 95 k-points) on 16 vCPUs (AMD EPYC).", "PBEsol+U DFPT Γ-point phonons, permittivity and Born charges with their ground state (16 atoms, 60 k-points, spin-polarised): 19 min on 16 vCPUs (AMD EPYC).", "Together these used 22 vCPU-hours."]}}